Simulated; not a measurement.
{"formula": "Au5As3", "space_group": "Amm2", "property": "plasma frequency and Fermi velocity", "method": {"name": "r²SCAN", "program": "The DFT code and BoltzTraP2 26.3.1", "known_error": "In our tests on 28 metals, its plasma frequencies missed the measured ones by 13% in the median and were mostly too high, most of all in the magnets Fe and FeSn, at 1.7 and 2.6 times the measured."}, "notes": ["BoltzTraP2 interpolated the bands from 5550 irreducible k-points. The sums over the Fermi surface are at 300 K, without spin–orbit coupling. The plasma frequency is Drude's, unscreened. All electrons are taken to have one mean free path λ, which isn't calculated. Correlations that make electrons heavier are left out."], "structure": {"cell": {"a": 6.806, "b": 5.87, "c": 15.637}, "sites": [["Au", "2a", 0, 0, 0.0009], ["Au", "2a", 0, 0, 0.5], ["Au", "8f", 0.2078, 0.2494, 0.6342], ["Au", "8f", 0.2792, 0.2498, 0.3916], ["As", "4d", 0, 0.2089, 0.2831], ["As", "4e", 0.5, 0.2078, 0.0267], ["As", "4e", 0.5, 0.2084, 0.7408]], "relaxed_in": "r²SCAN", "starting_structure": "a calculated one from the Alexandria database"}, "values": {"plasma_frequency_eV": 3.66, "rms_fermi_velocity_1e5_m_per_s": 6.08, "resistivity_times_mean_free_path_1e-16_ohm_m2": 23.8, "lowest_plasma_frequency_eV": 3.39, "highest_plasma_frequency_eV": 3.9, "resistivity_times_mean_free_path_along_best_axis_1e-16_ohm_m2": 21.9, "resistivity_times_mean_free_path_along_worst_axis_1e-16_ohm_m2": 27.8}, "ground_state": {"method": "r²SCAN", "program": "dft", "energy_above_hull_meV_per_atom": 95, "magnetic_order": "none"}, "notes_on_the_results": {"notes": ["The plasma frequency is 3.90 eV along c, 3.68 along b and 3.39 along a, with a root mean square of 3.66. On their own k-mesh, these sums have 0.27 states per eV and atom at the Fermi level.", "The resistivity times λ is 21.9 × 10⁻¹⁶ Ω m² along b, 22.6 along c and 27.8 along a, with a harmonic mean of 23.8."]}, "run_times": {"this_property": ["r²SCAN single point with band energies, 19 runs (16 atoms, 160 k-points): from 28 s (bands at 51 k-points) to 4.3 min (bands at 763 k-points) on 16 vCPUs (Intel Xeon), summing to 55 min.", "BoltzTraP2, band interpolation and Boltzmann transport, 5 runs (16 atoms): from 5 s (6 bands, 51 irreducible k-points) to 31 s (7 bands, 2,100 irreducible k-points) on 4 vCPUs (AMD EPYC), summing to 56 s.", "BoltzTraP2, band interpolation and Boltzmann transport (16 atoms, 7 bands, 5,550 irreducible k-points): 1.8 min on 32 vCPUs (AMD EPYC).", "Together these used 16 vCPU-hours."]}}